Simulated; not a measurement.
{"formula": "K3Ce2ErS6", "space_group": "C2/m", "property": "effective masses", "method": {"name": "r²SCAN+rVV10 without spin–orbit coupling or phonons, as the bare bands' conductivity masses, averaged over each edge's carriers at 300 K", "program": "Our DFT code and BoltzTraP2 26.3.1", "known_error": "We have no test on magnets or on bands as narrow as its holes', whose masses depend strongly on the functional, and whose real carriers often hop as small polarons."}, "notes": ["A carrier's mass is the harmonic mean over directions.", "The distance to the next band is the least at one k-point, among the states within 0.1 eV of the edge.", "A density-of-states mass is that of one band with both spins which would hold as many carriers.", "Real 4f levels, which are left out, can lie within the gap, and then take the place of a band edge.", "The moments are held in their order, which a real crystal may have lost at 300 K. Another order, even of nearly the same energy, can halve or double a heavy mass.", "Values are capped at 50 mₑ. A heavier mass is only rough, and the interpolation's noise can make it far too light.", "Coordinates of k are in the reciprocal axes of the conventional cell.", "The remaining notes are on the crystal's structure and ground state.", "Er is calculated as trivalent, with its 4f electrons held in the core, so their moment and levels are left out. Its PAW file is pslibrary's, regenerated with an added f projector that was set by agreement with VASP.", "r²SCAN leaves the 4f electron of trivalent Ce at the Fermi level, which can make an insulator a metal. A partly filled 4f shell has several states in r²SCAN, and a calculation can end in one that is up to 0.1 eV per atom above the lowest.", "Beside the open 4f shell of trivalent Ce, Eu or Yb, the gap in r²SCAN+rVV10 usually opens at the 4f levels, and was 4 to 8 times too narrow in our tests on five oxides.", "r²SCAN+rVV10 can choose the wrong magnetic order, or give one to a crystal that really has none."], "caution": "Some of these results are doubtful; see the notes after them.", "values": {"electron_mass_mₑ": 1.5, "electron_masses_by_direction_mₑ": {"at 2° from the normal to the ab plane": 1.2, "at 2° from a": 1.6, "along b": 1.7}, "electron_density_of_states_mass_mₑ": 1.5, "effective_density_of_conduction_states_at_300_K_per_cm3": 4.8e+19, "conduction_bottom_at": "zone-boundary point k = (0, 1, 0)", "distance_to_the_next_conduction_band_of_its_spin_eV": 0.05, "distance_to_the_conduction_bottom_of_the_other_spin_eV": 0.12, "hole_mass_mₑ": "over 50", "hole_masses_by_direction_mₑ": {"along b": 34, "along a": 34, "normal to the ab plane": "over 50"}, "hole_density_of_states_mass_mₑ": 14, "effective_density_of_valence_states_at_300_K_per_cm3": 1.3e+21, "valence_top_at": "zone-boundary point k = (0, 0, 0.5)", "distance_to_the_next_valence_band_of_its_spin_eV": 0.0, "distance_to_the_valence_top_of_the_other_spin_eV": 2.05}, "structure": {"cell": {"a": 7.169, "b": 12.417, "c": 7.644, "beta": 108.24}, "sites": [["K", "2a", 0, 0, 0], ["K", "4g", 0, 0.332, 0], ["Ce", "4h", 0, 0.1665, 0.5], ["Er", "2d", 0, 0.5, 0.5], ["S", "4i", 0.2482, 0, 0.7073], ["S", "8j", 0.2296, 0.3395, 0.7072]], "relaxed_in": "r²SCAN+rVV10", "starting_structure": "a calculated one from the Alexandria database"}, "ground_state": {"method": "r²SCAN+rVV10", "program": "our DFT code", "energy_above_hull_meV_per_atom": 7, "magnetic_order_without_the_4f_moments_of_Er": "ferromagnetic", "kind_of_order_is_decided_in_this_method": false}, "notes_on_the_results": {"notes": ["Holes, whose edge lies at the zone-boundary point k = (0, 0, 0.5): 33.7 mₑ along b, 34.1 along a and 1300 normal to the ab plane, with a harmonic mean of 50. Their density-of-states mass, that of one band with both spins which would hold as many carriers as all their valleys do, is 13.8 mₑ. At the edge's own wavevector, the next band of its spin lies 0.11 eV lower. Among the states within 0.1 eV of the edge, that vertical distance falls to zero. The other spin's edge lies about 2.05 eV lower.", "HSE06 puts the valence top at Γ, so the holes' masses may differ from these.", "The gap of these bands, 0.77 eV, is well under HSE06's, 2.94, so their edges may be other states than the real ones, or have other shapes.", "The conduction band may be cerium's 4f, which r²SCAN misplaces.", "The remaining notes are on the crystal's structure and ground state.", "The magnetic order is undecided, since the lowest states are too close to rank with confidence.", "The gap depends on the order: in r²SCAN+rVV10 and on the same k-points, another state, with opposed spins and no net moment, has a gap that is 0.11 eV wider."]}, "run_times": {"this_property": ["Our DFT code, r²SCAN+rVV10 single point with band energies, 6 runs (12 atoms, 160 k-points, spin-polarised): from 29 s (bands at 55 k-points) to 1.8 min (bands at 256 k-points) on 16 vCPUs, summing to 6.5 min.", "BoltzTraP2, band interpolation and Boltzmann transport (12 atoms, 13 bands, 532 irreducible k-points): 10 s on 4 vCPUs (AMD EPYC).", "Together these used 1.7 vCPU-hours."]}}